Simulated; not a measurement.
{"material": "amorphous SiO₂/largely crystalline HfO₂ with an oxide layer of 75% Al and 25% Sc", "family": "dipole layers between amorphous silica and largely crystalline hafnia", "design": {"dopant": "Sc", "codopant": "Al", "share": 75}, "added_cations_1e14_per_cm2": {"Al": 5.44, "Sc": 1.81}, "method": "Learned potentials made this structure. NEP89 quenched the two films, and PET-MAD relaxed them, and then, with every mass set to 25 u, melted the middle of the stack at 5000 K, held it at 3200 K for 4.5 ps, cooled it to 1400 K in 9 ps and then to 100 K, and relaxed it. r²SCAN at 500 eV (PAW, Γ point, dipole correction) then relaxed it for up to 12 steps, towards 0.12 eV/Å. Atoms tagged 0 stayed where the potentials put them, and those tagged 2 moved as one body. The undoped stacks' and crystalline oxides' values were calculated beforehand in the DFT code, with the same PAW files. A threshold shift is the vacuum step of a blank, which is the same stack with a layer of HfO₂, less this stack's.", "check_against_measurements": "This method missed its check: for six elements, differences between mean shifts were 0.32 V off, where 0.25 was allowed and predicting no change gives 0.44. That supports a large change's direction, and not its size. The other quantities are unchecked. Measured with Al alone, in other stacks: +40 mV for each 10¹⁴/cm² (Suarez-Segovia et al., IEEE Electron Device Letters), and +0.12 V for 0.56 nm of its oxide (Zheng et al., IEEE Transactions on Electron Devices, 2022). Measured with Sc alone, in other stacks: −0.05 V for a whole film of its oxide, with fixed charge taken out (Adachi et al., ECS Transactions 11(4), 157, 2007).", "limits": "There is no silicon channel, gate metal or fixed charge, and the layer was put at the interface by hand. The potentials have no explicit long-range electrostatics. PET-MAD's energies favour large dipoles more than r²SCAN's do, so it probably exaggerates differences between layers. The slab's free faces can set its gap. The melt's height is fixed by an assumed volume for each oxide, which the added thickness mostly repeats.", "note": "This is one small glass. Its step scatters from glass to glass by 0.6 to 1.2 V, depending on the layer, so only the mean of many is a prediction. A state's shares are as the DFT code divides it among the atoms, and another division would give other shares.", "zero_of_the_shifts": "The blank only adds HfO₂ to HfO₂, which should shift nothing, yet its vacuum step lies 0.26 ± 0.05 V from that of the stack with no layer, for an unknown cause. So the zero of these shifts is unsure by about that much, and those from the blank were mostly more negative than the measured ones.", "threshold_shift_of_all_cells_V": {"mean": 0.098, "standard_error": 0.076, "cells": 128, "mean_from_the_stack_with_no_layer": 0.363}, "r2SCAN": {"vacuum_step_hafnia_less_silica_eV": -1.209, "slab_gap_eV": 3.402, "highest_filled_state_shares": {"Si": 0.0, "O": 0.96, "Hf": 0.04, "Al": 0.0, "Sc": 0.0}, "lowest_empty_state_shares": {"Si": 0.01, "O": 0.2, "Hf": 0.02, "Al": 0.01, "Sc": 0.76}, "threshold_shift_V": -0.632, "largest_force_left_eV_per_angstrom": 0.109, "dopants": {"Al": {"effective_coordination_number": 3.77, "oxygen_bond_angstrom": 1.778, "share_of_its_oxygens_on_Si": 0.63, "share_of_its_oxygens_on_Hf": 0.32}, "Sc": {"effective_coordination_number": 3.94, "oxygen_bond_angstrom": 2.038, "share_of_its_oxygens_on_Si": 0.44, "share_of_its_oxygens_on_Hf": 0.56}}, "Si_O_Si_bridges": 39, "oxygens_on_one_Si": 18, "O_O_bonds": 0}, "structure_from_the_learned_potentials": {"cell_angstrom": [10.5, 10.5, 29.0], "elements": "Si O O O O Si Si O O O Si O Si O O Si Si O Si Si O O O O O O O Si O O Si O O O O O O O Si O Si Si O O Si O Si O O O O Si O O O O Si O O O Si O O Si O O Si O O Si Si Si O O O O Hf O O Hf Hf O O O O O Hf O O O O O Hf O O O Hf O O O O O O Hf O O Hf Hf Hf O O O O O Hf O O Hf Hf Hf O O Hf O O Hf O O O O Hf Hf O O Hf O Hf O Hf Hf O Hf Hf O Al Al O Al O Al O O Al Sc O Al O Sc O O O O O O", "tags": "11111010010010001101010101001101001111001001101010010010000111100101101111211121121112111212112221221111212212122111111222222121212211222212222211111111111111111111", "positions_angstrom": [[4.888, 5.677, 15.963], [7.324, 9.236, 12.383], [4.334, 7.288, 12.259], [9.925, 9.372, 12.592], [4.562, 6.862, 14.913], [1.683, 9.349, 6.219], [9.141, 6.937, 9.874], [3.358, 4.165, 8.814], [4.925, 0.256, 5.976], [8.671, 8.37, 10.431], [9.61, 0.079, 6.403], [5.833, 0.377, 8.443], [4.986, 1.88, 11.173], [0.012, 7.313, 9.095], [5.95, 8.423, 5.647], [5.747, 9.278, 8.713], [7.983, 2.021, 10.313], [2.35, 2.718, 14.422], [7.364, 8.308, 6.491], [6.206, 1.312, 15.0], [2.105, 6.207, 8.062], [0.155, 4.407, 12.577], [8.967, 1.576, 6.225], [8.06, 4.802, 13.128], [4.511, 8.769, 7.768], [5.506, 8.588, 10.15], [7.072, 8.589, 8.074], [4.584, 9.181, 6.173], [8.434, 0.537, 10.856], [3.656, 1.779, 10.14], [1.116, 0.447, 8.524], [5.206, 0.32, 11.589], [8.209, 4.13, 6.915], [3.106, 8.949, 5.496], [3.042, 8.98, 10.798], [0.846, 7.029, 12.197], [6.378, 2.395, 10.561], [4.613, 1.576, 14.794], [8.014, 2.541, 7.147], [8.266, 6.064, 8.815], [8.698, 9.548, 11.548], [0.682, 6.831, 7.69], [0.907, 7.991, 6.612], [2.736, 0.754, 12.697], [6.11, 10.191, 12.804], [1.533, 2.036, 8.509], [1.662, 1.816, 15.763], [8.243, 2.182, 8.719], [1.773, 5.086, 10.663], [2.145, 10.183, 7.531], [6.48, 2.259, 6.739], [3.532, 1.826, 13.582], [10.131, 0.107, 7.96], [10.202, 5.732, 7.034], [7.131, 2.425, 15.723], [7.892, 6.78, 6.322], [8.597, 5.654, 7.266], [3.987, 2.076, 7.549], [8.492, 9.428, 6.083], [9.216, 5.86, 11.073], [1.266, 5.505, 12.144], [3.816, 6.535, 9.87], [8.807, 3.168, 11.111], [5.31, 1.259, 7.18], [0.48, 10.253, 5.525], [2.439, 5.456, 13.392], [3.064, 2.584, 8.747], [1.172, 0.158, 10.094], [5.181, 9.408, 13.85], [2.675, 5.5, 9.382], [4.16, 7.848, 10.762], [9.123, 4.506, 11.96], [0.081, 1.853, 15.733], [8.89, 0.098, 17.957], [1.823, 9.357, 21.691], [0.091, 0.167, 19.864], [4.436, 9.536, 18.453], [3.454, 7.896, 19.34], [8.821, 9.357, 21.689], [2.164, 9.102, 16.098], [1.76, 6.75, 19.306], [3.573, 9.031, 23.503], [7.186, 7.896, 15.486], [1.74, 5.164, 18.016], [10.499, 5.358, 19.791], [1.818, 1.385, 21.489], [0.095, 3.981, 17.534], [7.058, 5.786, 19.729], [3.592, 5.365, 19.813], [5.322, 4.106, 21.689], [5.207, 0.767, 17.923], [8.823, 4.109, 21.692], [5.235, 6.712, 19.407], [3.662, 4.592, 15.817], [3.572, 1.338, 23.443], [0.071, 6.59, 23.454], [3.574, 10.47, 21.973], [8.987, 7.794, 17.698], [7.072, 6.589, 23.449], [1.823, 4.109, 21.688], [1.388, 7.85, 17.48], [7.071, 0.498, 19.934], [3.567, 0.149, 19.912], [5.522, 1.894, 19.441], [0.075, 3.779, 23.502], [5.985, 8.4, 18.77], [5.322, 7.885, 23.079], [0.071, 10.472, 21.974], [7.278, 3.752, 17.336], [7.071, 3.779, 23.504], [0.286, 2.614, 19.118], [0.071, 9.033, 23.502], [8.82, 1.385, 21.492], [5.368, 3.469, 17.898], [3.475, 4.12, 18.092], [10.091, 9.506, 15.989], [3.462, 2.674, 19.474], [8.82, 1.519, 19.38], [8.945, 6.501, 19.287], [8.821, 7.885, 23.08], [8.823, 6.636, 21.495], [3.573, 6.589, 23.451], [5.321, 2.634, 23.079], [5.32, 1.384, 21.493], [0.072, 1.339, 23.446], [1.875, 1.355, 19.305], [7.07, 9.03, 23.504], [1.775, 10.336, 17.876], [5.32, 6.632, 21.496], [0.054, 7.888, 19.709], [8.822, 2.634, 23.078], [1.821, 7.886, 23.083], [8.921, 2.566, 17.442], [7.311, 2.947, 19.279], [0.072, 5.224, 21.98], [5.323, 9.356, 21.687], [3.573, 5.223, 21.978], [7.073, 1.338, 23.45], [10.451, 9.282, 18.27], [7.073, 5.221, 21.977], [1.821, 6.636, 21.498], [1.822, 2.634, 23.075], [7.073, 10.472, 21.976], [3.572, 3.78, 23.503], [0.211, 8.044, 13.455], [8.909, 8.17, 15.973], [2.27, 0.412, 15.344], [2.157, 4.464, 14.861], [2.163, 2.563, 17.155], [5.74, 8.95, 15.447], [4.171, 8.996, 16.458], [4.395, 2.704, 12.466], [3.336, 7.113, 13.628], [8.88, 0.922, 16.172], [1.931, 8.103, 14.309], [2.543, 0.067, 11.117], [4.704, 6.006, 17.541], [7.703, 6.158, 14.427], [8.851, 5.095, 17.654], [6.773, 1.052, 13.479], [0.683, 4.518, 15.709], [6.694, 10.463, 15.797], [9.501, 7.212, 14.559], [6.44, 5.153, 15.779]]}, "structure_after_r2SCAN": {"cell_angstrom": [10.5, 10.5, 29.0], "elements": "Si O O O O Si Si O O O Si O Si O O Si Si O Si Si O O O O O O O Si O O Si O O O O O O O Si O Si Si O O Si O Si O O O O Si O O O O Si O O O Si O O Si O O Si O O Si Si Si O O O O Hf O O Hf Hf O O O O O Hf O O O O O Hf O O O Hf O O O O O O Hf O O Hf Hf Hf O O O O O Hf O O Hf Hf Hf O O Hf O O Hf O O O O Hf Hf O O Hf O Hf O Hf Hf O Hf Hf O Al Al O Al O Al O O Al Sc O Al O Sc O O O O O O", "tags": "11111010010010001101010101001101001111001001101010010010000111100101101111211121121112111212112221221111212212122111111222222121212211222212222211111111111111111111", "positions_angstrom": [[4.804, 5.823, 15.872], [7.276, 9.276, 12.355], [4.301, 7.293, 12.229], [9.876, 9.473, 12.533], [4.484, 7.031, 14.854], [1.683, 9.349, 6.219], [9.118, 6.977, 9.865], [3.358, 4.165, 8.814], [4.925, 0.256, 5.976], [8.643, 8.426, 10.389], [9.61, 0.079, 6.403], [5.833, 0.377, 8.443], [4.957, 1.935, 11.157], [0.012, 7.313, 9.095], [5.95, 8.423, 5.647], [5.747, 9.278, 8.713], [7.935, 2.082, 10.304], [2.271, 2.885, 14.335], [7.364, 8.308, 6.491], [6.103, 1.386, 14.958], [2.105, 6.207, 8.062], [0.108, 4.471, 12.543], [8.967, 1.576, 6.225], [8.023, 4.845, 13.154], [4.511, 8.769, 7.768], [5.514, 8.585, 10.146], [7.072, 8.589, 8.074], [4.584, 9.181, 6.173], [8.356, 0.598, 10.845], [3.629, 1.783, 10.129], [1.116, 0.447, 8.524], [5.189, 0.374, 11.533], [8.209, 4.13, 6.915], [3.106, 8.949, 5.496], [3.059, 9.024, 10.783], [0.748, 7.102, 12.111], [6.332, 2.468, 10.522], [4.534, 1.722, 14.745], [8.014, 2.541, 7.147], [8.266, 6.064, 8.815], [8.642, 9.609, 11.505], [0.682, 6.831, 7.69], [0.907, 7.991, 6.612], [2.687, 0.844, 12.659], [6.062, 10.244, 12.764], [1.533, 2.036, 8.509], [1.503, 1.983, 15.626], [8.243, 2.182, 8.719], [1.748, 5.124, 10.654], [2.145, 10.183, 7.531], [6.48, 2.259, 6.739], [3.448, 1.943, 13.542], [10.131, 0.107, 7.96], [10.202, 5.732, 7.034], [7.046, 2.504, 15.652], [7.892, 6.78, 6.322], [8.597, 5.654, 7.266], [3.987, 2.076, 7.549], [8.492, 9.428, 6.083], [9.113, 5.937, 11.101], [1.201, 5.586, 12.108], [3.814, 6.548, 9.851], [8.752, 3.233, 11.103], [5.31, 1.259, 7.18], [0.48, 10.253, 5.525], [2.346, 5.591, 13.368], [3.064, 2.584, 8.747], [1.158, 0.147, 10.088], [5.082, 9.48, 13.768], [2.675, 5.5, 9.382], [4.152, 7.866, 10.739], [9.065, 4.564, 11.966], [-0.042, 1.872, 15.326], [8.82, 0.32, 17.799], [1.708, 9.58, 21.564], [-0.022, 0.37, 19.74], [4.276, 9.745, 18.306], [3.351, 8.108, 19.254], [8.707, 9.58, 21.563], [1.974, 9.291, 15.968], [1.67, 6.978, 19.19], [3.458, 9.254, 23.377], [7.076, 8.02, 15.41], [1.708, 5.398, 17.911], [10.364, 5.546, 19.582], [1.704, 1.608, 21.363], [-0.012, 4.285, 17.606], [6.938, 6.004, 19.641], [3.513, 5.575, 19.699], [5.207, 4.329, 21.563], [5.065, 0.979, 17.8], [8.708, 4.332, 21.566], [5.133, 6.942, 19.289], [3.562, 4.753, 15.751], [3.457, 1.561, 23.317], [-0.044, 6.813, 23.328], [3.459, 10.693, 21.846], [8.851, 8.018, 17.598], [6.958, 6.812, 23.322], [1.708, 4.332, 21.561], [1.284, 8.037, 17.406], [6.974, 0.712, 19.798], [3.43, 0.354, 19.786], [5.44, 2.095, 19.304], [-0.04, 4.002, 23.376], [5.848, 8.63, 18.618], [5.207, 8.108, 22.953], [-0.044, 10.695, 21.847], [7.216, 3.923, 17.174], [6.956, 4.002, 23.378], [0.166, 2.841, 19.102], [-0.044, 9.256, 23.376], [8.705, 1.608, 21.366], [5.3, 3.672, 17.786], [3.404, 4.314, 18.0], [10.063, 9.594, 15.88], [3.353, 2.865, 19.343], [8.744, 1.718, 19.239], [8.8, 6.731, 19.168], [8.707, 8.108, 22.954], [8.708, 6.86, 21.369], [3.459, 6.812, 23.325], [5.207, 2.857, 22.952], [5.205, 1.607, 21.366], [-0.043, 1.562, 23.319], [1.761, 1.55, 19.173], [6.956, 9.253, 23.377], [1.658, 10.505, 17.771], [5.205, 6.855, 21.369], [-0.071, 8.085, 19.618], [8.707, 2.857, 22.952], [1.706, 8.109, 22.957], [8.945, 2.8, 17.262], [7.258, 3.134, 19.096], [-0.042, 5.447, 21.854], [5.208, 9.579, 21.561], [3.458, 5.446, 21.852], [6.958, 1.561, 23.324], [10.335, 9.466, 18.17], [6.958, 5.444, 21.851], [1.706, 6.86, 21.372], [1.708, 2.857, 22.949], [6.959, 10.695, 21.85], [3.457, 4.003, 23.377], [0.131, 8.128, 13.371], [8.8, 8.316, 15.861], [2.232, 0.607, 15.286], [2.034, 4.611, 14.834], [1.924, 2.71, 17.064], [5.584, 9.022, 15.385], [3.996, 9.139, 16.349], [4.347, 2.783, 12.417], [3.252, 7.241, 13.57], [8.81, 1.139, 16.005], [1.836, 8.231, 14.197], [2.535, 0.105, 11.102], [4.655, 6.188, 17.438], [7.536, 6.346, 14.248], [8.688, 5.334, 17.549], [6.708, 1.103, 13.451], [0.569, 4.619, 15.703], [6.53, 10.534, 15.755], [9.369, 7.339, 14.444], [6.333, 5.281, 15.626]]}, "run_times": ["melt and quench of 2 cells with the learned potential PET-MAD, 64 runs (164 atoms): 2,439 to 7,395 s each on 4 vCPUs (AMD EPYC, Intel Xeon).", "r²SCAN relaxation, 128 runs (164 atoms): 96 to 941 s each on 16 vCPUs (AMD EPYC, Intel Xeon).", "HSE06 single point, 4 runs (164 atoms): 360 to 808 s each on 16 vCPUs (AMD EPYC, Intel Xeon)."]}